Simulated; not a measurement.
{"formula": "BaVO3", "space_group": "C222_1", "property": "refractive index and optical absorption", "method": {"name": "r²SCAN+U by independent particles, moved to HSE06's gap, without excitons, local fields, phonons or spin–orbit coupling", "program": "dft", "known_error": "We have no test on magnets, and in our tests on 54 other crystals with direct gaps over 1.2 eV, it missed the refractive index measured below the gap by 3% on average."}, "notes": ["HSE06 can hold up moments and open a false gap in a compound that is really a metal, as many with one d electron or a mixed valence are.", "The onsets share the error of HSE06's gap. In our tests on seven magnetic oxides of Ti or V, HSE06's gap was 0.9 to 2.2 eV wider than the measured one.", "Coordinates of k are in the reciprocal axes of the conventional cell.", "The remaining notes are on the crystal's structure and ground state.", "r²SCAN+U can choose the wrong magnetic order, or give one to a crystal that really has none.", "A U can give moments to a compound with one d electron that really has none, as it does the metal SrVO₃, and VO₂, whose ions really pair."], "caution": "Some of these results are doubtful; see the notes after them.", "values": {"refractive_index_at_long_wavelengths": 2.4, "electronic_permittivity": 5.75, "refractive_index_at_589_nm": 2.7, "refractive_index_at_589_nm_by_polarisation": {"along a": 2.64, "along b": 2.7, "along c": 2.76}, "birefringence_at_long_wavelengths": 0.072, "birefringence_at_589_nm": 0.12, "abbe_number": null, "onset_of_direct_absorption_at_1_per_μm_eV": 2.4, "onset_above_band_gap_eV": 0.28, "onset_of_direct_absorption_at_10_per_μm_eV": 2.6, "direct_absorption_at_589_nm_per_μm": 0, "efficiency_of_an_ideal_solar_cell_0.5_μm_thick_by_direct_absorption_percent": 13.0}, "structure": {"cell": {"a": 5.722, "b": 9.78, "c": 13.829}, "sites": [["Ba", "4b", 0, 0.0028, 0.25], ["Ba", "8c", 0.0038, 0.3347, 0.4045], ["V", "4a", 0.0101, 0, 0], ["V", "8c", 0.0035, 0.3336, 0.6541], ["O", "4b", 0, 0.5197, 0.25], ["O", "8c", 0.0151, 0.1549, 0.5782], ["O", "8c", 0.2182, 0.2565, 0.7466], ["O", "8c", 0.2325, 0.4066, 0.9163], ["O", "8c", 0.243, 0.0855, 0.0793]], "relaxed_in": "r²SCAN+U (U = 1 eV on V)", "starting_structure": "a calculated one from the Alexandria database"}, "ground_state": {"method": "r²SCAN+U", "program": "dft", "energy_above_hull_meV_per_atom": 42, "magnetic_order": "ferromagnetic", "kind_of_order_is_decided_in_this_method": false}, "notes_on_the_results": {"notes": ["Every transition is moved up by 1.47 eV, which makes the least direct gap 2.31 eV, as in HSE06. The band gap in HSE06 is 2.12 eV, and without phonons nothing is absorbed between the two.", "The transition across r²SCAN+U's least direct gap, at the zone-boundary point k = (0.5, 0.5, 0), is forbidden or nearly so: its Kane energy 2|p|²/m is under 0.01 eV. The first transition at that point whose mean Kane energy is 1 eV or more lies 2.86 eV higher.", "The polarisations' onsets lie close together: their spread, from where one reaches 1 per μm to where all do, is 0.07 eV.", "Up to 9 eV, the mean ε₂, smoothed by 0.1 eV, has peaks of 7.0 at 2.8 eV and 5.2 at 6.2 eV.", "The mean index rises by 0.7203 from 656 to 486 nm, for an Abbe number of 2.4, which doesn't count, since the crystal absorbs at or near those wavelengths.", "Sunlight (AM1.5G) offers 12.1 mA/cm² above the band gap of 2.12 eV, of which a film 500 nm thick on a mirror, with no reflection at its front, absorbs 7.8 by direct transitions. With only the radiative loss of a perfect absorber with that gap, a film's efficiency would be 13.0%. That is as uncertain as the absorption near the edge.", "The shift exceeds the gap that it corrects, so the strength of the absorption near the edge is uncertain. Where that absorption is strong, the index is uncertain too, even at long wavelengths. In a magnet one shift for all transitions is crude, and those within an ion's own shell, which colour many such crystals, are missing.", "The remaining notes are on the crystal's structure and ground state.", "The lowest calculated mixture of competing phases rests on the fitted energy of V, with which that metal's compounds are usually off by 0.1 eV for each of its atoms, and seldom by over 0.3. Alloys and other metal-rich compounds of V are left out in r²SCAN+U, and one of them might lower the mixture.", "The magnetic order is undecided, since the lowest states are too close to rank with confidence.", "The gap depends on the order: in r²SCAN+U and on the same k-points, another state, with opposed spins and no net moment, has a gap that is 0.32 eV wider."]}, "run_times": {"this_property": ["HSE06 single point (30 atoms, 32 k-points, spin-polarised): 2.9 min on 16 vCPUs (AMD EPYC).", "r²SCAN+U single point with independent-particle optics (30 atoms, 147 k-points, 272 bands, k·p interpolation between the k-points, spin-polarised): 6.2 min on 16 vCPUs (Intel Xeon).", "r²SCAN+U single point with independent-particle optics (30 atoms, 147 k-points, 1 k-point for the optics, 98 empty bands, spin-polarised): 4.4 min on 16 vCPUs (Intel Xeon).", "Together these used 3.6 vCPU-hours."]}}